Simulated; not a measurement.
{"formula": "Ba2Y3Se6", "space_group": "C2/m", "property": "orbital make-up of the electronic states", "method": {"name": "r²SCAN+rVV10, with Löwdin's projections of the states", "program": "our DFT code", "known_error": "In our tests on 61 crystals, our DFT code and VASP agreed within 0.05 eV on a centre and 1 point on a share nine times in ten, but another choice of orbitals often changes a share by 10 to 60% of itself, and typically moves a centre by 0.1 eV, or by 0.3 for an early metal's d and 0.7 for a metal's p."}, "notes": ["Our DFT code projects the states on free atoms' orbitals, made orthogonal by Löwdin's method, and our own script averages over energy, so counts and shares are approximate.", "A shell's centre is the mean energy of the middle 80% of its filled states, over all its element's atoms, and its marks are the means around their 10% and 90% points. Its count includes its share of the bonds, so a formally empty shell has one too.", "Energies are from the Fermi level, and states are counted down to −17 eV. A shell may have gaps between its marks, so its centre is a mean and needn't be a level. Weight in a distant band can pull a mark far out, and the centre too.", "Densities of states are of both spins, and are converged to about 5%, except beside narrow peaks and in dips. Those at the Fermi level are averaged over about 0.1 eV, so beside a steep edge they take in its tail.", "The rest of the states lies in shells that aren't named, such as most elements' outer s, or in no orbital, as between the atoms. Most metals' empty p shells aren't projected on, so their neighbours' counts and shares take in part of that weight.", "The empty d shell of Ba is projected on for the shares, and not for the counts.", "The d shells of Ba and Y are wide enough to take in part of the neighbours' states, so their weight in the filled states and at the Fermi level can be too high.", "These states are calculated without spin–orbit coupling, which would split Ba 5p and Se 4p."], "values": {"filled_shells": {"Ba 5p": {"electrons_per_atom": 6.0, "centre_eV": -14.62, "lower_mark_eV": -15.3, "upper_mark_eV": -13.5}, "Y 4d": {"electrons_per_atom": 1.9, "centre_eV": null, "lower_mark_eV": null, "upper_mark_eV": -1.5}, "Se 4p": {"electrons_per_atom": 4.9, "centre_eV": -4.07, "lower_mark_eV": -5.2, "upper_mark_eV": -3.1}}, "states_at_the_fermi_level_per_eV_per_atom": 0.27, "mean_states_per_eV_per_atom_in_ranges_from_the_fermi_level": {"−1.5 to 0 eV": 0.061, "−0.3 to 0 eV": 0.21, "0 to 0.3 eV": 0.36, "0 to 1.5 eV": 0.52}, "shares_at_the_fermi_level_percent": {"Y 4d": 59, "Ba 5d": 28, "Se 4p": 8, "the rest": 6}, "states_at_the_fermi_level_per_eV_per_atom_of_its_element": {"Ba 5d": 0.41, "Y 4d": 0.58, "Se 4p": 0.037}}, "structure": {"cell": {"a": 7.209, "b": 12.48, "c": 7.856, "beta": 107.8}, "sites": [["Ba", "4g", 0, 0.1669, 0], ["Y", "2c", 0, 0, 0.5], ["Y", "4h", 0, 0.3342, 0.5], ["Se", "4i", 0.2635, 0, 0.2856], ["Se", "8j", 0.2386, 0.1657, 0.7132]], "relaxed_in": "r²SCAN+rVV10", "starting_structure": "a calculated one from the Alexandria database"}, "ground_state": {"method": "r²SCAN+rVV10", "program": "our DFT code", "energy_above_hull_meV_per_atom": 31, "magnetic_order": "none"}, "notes_on_the_results": {"notes": ["Part of Y 4d lies far down, among the s bands, which pull its lower mark down to −12.2 eV, and can pull its centre too, which comes out at −4.71 eV, so neither is given as a value.", "Within 1.5 eV of the Fermi level the density of states, per eV and atom and averaged over about 0.1 eV, is highest (0.77) at +1.25 eV. Unaveraged, it is under 0.002, as in a gap or a very light band, from about −2.54 to −0.59 eV."]}, "run_times": {"this_property": ["Our DFT code, r²SCAN+rVV10 single point with density of states, 2 runs (11 atoms, 180 k-points, 1,089-point k-mesh for the density of states): 57 to 66 s each on 16 vCPUs (AMD EPYC).", "Of these, the runs added for the analysis of the shells (methods run: r²SCAN+rVV10) used 18 vCPU-minutes.", "Of these, the runs added for the analysis of the Fermi level (methods run: r²SCAN+rVV10) used 15 vCPU-minutes.", "A calculation may also rest on runs that weren't added for it."]}}